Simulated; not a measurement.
{"material": "Li3Tl", "space_group": "Fm-3m (225)", "method": "Plane-wave PAW DFT in our DFT code, on a perfect, fully ordered crystal, which may really be disordered, or stable only at another pressure or temperature. The main method, r²SCAN, relaxed it at 0 K within its space group, and searched its primitive cell for a lower electronic or magnetic state. Its Fermi surface is in r²SCAN, PBEsol, LAK (the meta-GGA of Lebeda, Aschebrock and Kümmel), HSE06 and r²SCAN with spin–orbit coupling, all from that structure and any moments, with no further search. Spin–orbit coupling is left out unless it's named. The interpolated bands were cut into sheets at a row of energies, for a thermal mean at 295 K, and Chambers's formula was summed over the electrons' semiclassical orbits on them, without magnetic breakdown. Except in any section on phonons, the scattering isn't calculated. Every state is assumed to have either the same mean free path λ or the same relaxation time, whose size then cancels from the weak-field Hall coefficient.", "definitions": "The Hall tensor R is that of E = (R B) × J, and is negative for electrons. Its mean is a third of its trace. The Hall density is 1/|eR|, from that mean, and counts the carriers only for a single round pocket. ρλ is the resistivity times an equal path, and its mean is that of the mean conductivity. The Hall mobility is the size of the mean R over the mean resistivity, so in an anisotropic metal it mixes directions. It's left out where the anisotropy is extreme, or puts it above the mobility for every choice of axes. The ballistic conductance is per area of the named plane. x lies along a, y in the plane of a and b, and z at right angles to both.", "tests": "Our tests, as shares of a Hall tensor's largest component (or of 0.5e-10 m³/C, if that is more), for assumed scattering: in the main method, finer meshes and sheets moved about 4,000 metals' tensors at 0 K by a median 0.3%, about one in 100 by over 10%, and the worst by 56%. Our own sum over the triangles stands in for the orbits where the usual sheets failed, where ρλ differs over tenfold between directions, or where the tensors at 0 and 295 K lie very far apart. In PBEsol, VASP with BoltzTraP2 repeated 131 cells of up to 8 atoms within a median 2.5% for equal paths and 5% for equal times, though a tenth were over about 20% off, and the worst 73%. The finer settings moved the mean transverse magnetoresistance at 100 T nm by a median 0.3% of itself and up to 20%, where it's over 0.001%. HSE06's k-mesh is twice as coarse as the others', and neither it nor the phonons' meshes were tested.", "lab_check": "Our Hall coefficients missed their lab check, which was fixed beforehand for equal paths. In 15 nonmagnetic compounds at room temperature, two of them silicides and none an aluminide, the main method's differed from the measured ones by a median 59%, with one sign wrong, and 5 of 14 elements' signs were wrong too. For equal times the compounds' differed by 57%, with no sign wrong. With the phonons' own scattering they differed by 39%, with no sign wrong, in the 14 that gave a value. Most of the measurements are of films or were read off figures, and three doubtful ones were left out. Other studies of three of our worst misses, which we looked for only afterwards, differ from those used by up to tenfold and lie nearer to ours, so these figures may overstate our errors up to twofold.", "series": ["The Li–Tl system: Hall coefficients", "Crystals in Fm-3m with 1+2 Li and 1 X in the primitive cell: Hall coefficients"], "doubts": ["Some of these results are doubtful; see the notes after them."], "with_the_phonons'_scattering": {"method": "The linearised Boltzmann equation was solved at 295 K, at each functional's own 0 K lattice and without spin–orbit coupling, with harmonic phonons and their couplings from density-functional perturbation theory. It leaves out thermal expansion, anharmonicity, defects and all other scattering. The mean free path is ρλ over the resistivity, averaged over three axes.", "by_method": {"r²SCAN": {"Hall_coefficient_1e-10_m3_C": 1.89, "resistivity_uohm_cm": 15.1, "mean_free_path_nm": 6.83, "Hall_mobility_cm2_V_s": 12.0, "cell_lengths_A": [6.643, 6.643, 6.643]}, "PBEsol": {"Hall_coefficient_1e-10_m3_C": 1.8, "resistivity_uohm_cm": 14.7, "mean_free_path_nm": 6.92, "Hall_mobility_cm2_V_s": 12.0, "cell_lengths_A": [6.588, 6.588, 6.588]}, "RPBE": {"Hall_coefficient_1e-10_m3_C": 1.86, "resistivity_uohm_cm": 17.0, "mean_free_path_nm": 6.39, "Hall_mobility_cm2_V_s": 11.0, "cell_lengths_A": [6.795, 6.795, 6.795]}}, "the_resistivity's_lab_check": "This method missed its lab check. At room temperature the main method differed from the measured phonon-limited resistivities of 10 compounds by a factor of 1.6 on average (7 too low). Studies of one compound can differ by 70%. It differed from 16 less certain values, most of which include defects' resistance, by a factor of 1.9 on average (15 too low)."}, "Hall_coefficient_at_295_K_for_assumed_scattering_1e-10_m3_C": {"r²SCAN": {"equal_mean_free_paths": 0.621, "equal_relaxation_times": 1.15}, "PBEsol": {"equal_mean_free_paths": 0.623, "equal_relaxation_times": 1.15}, "LAK": {"equal_mean_free_paths": 0.623, "equal_relaxation_times": 1.14}, "HSE06": {"equal_mean_free_paths": 0.623, "equal_relaxation_times": 1.13}, "r²SCAN with spin–orbit coupling": {"equal_mean_free_paths": 0.626, "equal_relaxation_times": 0.87}}, "its_mean_for_equal_paths": {"sign": "All 5 methods with a value have it positive, though they share that assumption.", "range_across_methods_1e-10_m3_C": 0.005, "as_percent_of_their_mean_size": 0.8}, "from_that_mean": {"r²SCAN": {"sign": "as of holes", "Hall_density_1e22_per_cm3": 10.1, "Hall_density_per_atom": 1.84, "Hall_mobility_for_each_nm_of_path_cm2_V_s": 0.6}, "PBEsol": {"sign": "as of holes", "Hall_density_1e22_per_cm3": 10.0, "Hall_density_per_atom": 1.84, "Hall_mobility_for_each_nm_of_path_cm2_V_s": 0.602}, "LAK": {"sign": "as of holes", "Hall_density_1e22_per_cm3": 10.0, "Hall_density_per_atom": 1.84, "Hall_mobility_for_each_nm_of_path_cm2_V_s": 0.604}, "HSE06": {"sign": "as of holes", "Hall_density_1e22_per_cm3": 10.0, "Hall_density_per_atom": 1.83, "Hall_mobility_for_each_nm_of_path_cm2_V_s": 0.605}, "r²SCAN with spin–orbit coupling": {"sign": "as of holes", "Hall_density_1e22_per_cm3": 9.97, "Hall_density_per_atom": 1.83, "Hall_mobility_for_each_nm_of_path_cm2_V_s": 0.566}}, "by_band_in_r²SCAN_for_equal_paths": {"about": "The bands near the Fermi level, upwards in energy, but for those with next to no part. Two that a screw axis sticks together on a face of the zone count as one.", "bands": [{"percent_of_the_conductivity": 10.6, "part_of_the_mean_Hall_coefficient_1e-10_m3_C": 0.507}, {"percent_of_the_conductivity": 44.9, "part_of_the_mean_Hall_coefficient_1e-10_m3_C": 0.509}, {"percent_of_the_conductivity": 44.4, "part_of_the_mean_Hall_coefficient_1e-10_m3_C": -0.396}]}, "magnetoresistance": {"about": "The rise of the resistivity in a field, in % and to no finer than 0.001, for equal paths. It depends only on the field times the path. A mean is over fields and currents along x, y and z. These values have no lab check.", "transverse_mean": {"r²SCAN": {"100 T nm": 0.46, "1000 T nm": 18.0}, "PBEsol": {"100 T nm": 0.45, "1000 T nm": 18.0}, "LAK": {"100 T nm": 0.46, "1000 T nm": 19.0}, "HSE06": {"100 T nm": 0.46, "1000 T nm": 18.0}, "r²SCAN with spin–orbit coupling": {"100 T nm": 0.27, "1000 T nm": 16.0}}, "longitudinal_mean": {"r²SCAN": {"100 T nm": 0.31, "1000 T nm": 9.9}, "PBEsol": {"100 T nm": 0.3, "1000 T nm": 9.8}, "LAK": {"100 T nm": 0.3, "1000 T nm": 9.8}, "HSE06": {"100 T nm": 0.3, "1000 T nm": 9.8}, "r²SCAN with spin–orbit coupling": {"100 T nm": 0.16, "1000 T nm": 9.7}}}, "Fermi_surface": {"r²SCAN": {"rho_lambda_1e-16_ohm_m2": 10.3, "mean_speed_1e5_m_s": 9.56, "ballistic_conductance_1e15_S_m2": {"(001)": 0.725, "(110)": 0.718, "(111)": 0.735}}, "PBEsol": {"rho_lambda_1e-16_ohm_m2": 10.3, "mean_speed_1e5_m_s": 8.93, "ballistic_conductance_1e15_S_m2": {"(001)": 0.724, "(110)": 0.718, "(111)": 0.734}}, "LAK": {"rho_lambda_1e-16_ohm_m2": 10.3, "mean_speed_1e5_m_s": 9.91, "ballistic_conductance_1e15_S_m2": {"(001)": 0.725, "(110)": 0.719, "(111)": 0.736}}, "HSE06": {"rho_lambda_1e-16_ohm_m2": 10.3, "mean_speed_1e5_m_s": 10.3, "ballistic_conductance_1e15_S_m2": {"(001)": 0.726, "(110)": 0.72, "(111)": 0.737}}, "r²SCAN with spin–orbit coupling": {"rho_lambda_1e-16_ohm_m2": 11.1, "mean_speed_1e5_m_s": 8.71, "ballistic_conductance_1e15_S_m2": {"(001)": 0.666, "(110)": 0.673, "(111)": 0.691}}}, "at_0_K": {"Hall_coefficient_1e-10_m3_C": {"r²SCAN": {"equal_mean_free_paths": 0.62, "equal_relaxation_times": 1.15}}, "largest_change_of_a_component_with_finer_meshes_and_sheets_in_r²SCAN": {"equal_mean_free_paths": {"1e-10_m3_C": 0.0, "percent_of_the_largest_component": 0.1}, "equal_relaxation_times": {"1e-10_m3_C": 0.001, "percent_of_the_largest_component": 0.1}}}, "copper_calculated_likewise": {"Hall_coefficient_at_295_K_1e-10_m3_C": {"with_the_phonons'_scattering": {"r²SCAN": -0.399, "PBEsol": -0.389, "RPBE": -0.477}, "equal_mean_free_paths": {"r²SCAN": -0.357, "PBEsol": -0.358, "LAK": -0.35, "HSE06": -0.375}, "equal_relaxation_times": {"r²SCAN": -0.452, "PBEsol": -0.453, "LAK": -0.444, "HSE06": -0.472}}, "transverse_magnetoresistance_at_100_T_nm_percent": {"r²SCAN": 0.027, "PBEsol": 0.027, "LAK": 0.027, "HSE06": 0.028}}, "structure_in_r²SCAN": {"conventional_cell": {"lengths_A": [6.6432, 6.6432, 6.6432], "angles_deg": [90.0, 90.0, 90.0]}, "primitive_vectors_A": [[0.0, 3.3216, 3.3216], [3.3216, 0.0, 3.3216], [3.3216, 3.3216, 0.0]], "fractional_sites": [["Li", 0.0, 0.0, 0.0], ["Li", 0.25, 0.25, 0.25], ["Li", 0.75, 0.75, 0.75], ["Tl", 0.5, 0.5, 0.5]]}, "notes_on_the_results": {"doubts": ["In HSE06 the program warned of a possible lower state, with a gap or unpaired spins, though true metals can get that warning too. None was searched for."]}, "run_times": ["r²SCAN relaxation of the crystal, with a search for lower electronic states, in our DFT code (4 atoms): 20 s on 32 vCPUs (Intel Xeon).", "r²SCAN Fermi sheets at 295 K, with their orbits in a magnetic field, in our DFT code (4 atoms): 137 s on 16 vCPUs (Intel Xeon).", "r²SCAN Fermi sheets at 0 K, with their orbits in a magnetic field, in our DFT code, 2 runs (4 atoms): 13 to 36 s each on 16 vCPUs (Intel Xeon).", "PBEsol Fermi sheets at 295 K, with their orbits in a magnetic field, in our DFT code (4 atoms): 76 s on 16 vCPUs (Intel Xeon).", "LAK Fermi sheets at 295 K, with their orbits in a magnetic field, in our DFT code (4 atoms): 61 s on 16 vCPUs (AMD EPYC).", "HSE06 Fermi sheets at 295 K, with their orbits in a magnetic field, in our DFT code (4 atoms): 94 s on 16 vCPUs (Intel Xeon).", "r²SCAN with spin–orbit coupling Fermi sheets at 295 K, with their orbits in a magnetic field, in our DFT code (4 atoms): 31 s on 16 vCPUs (AMD EPYC).", "r²SCAN phonons and their Hall coefficient, in our DFT code (4 atoms): 332 s on 32 vCPUs (AMD EPYC 9755).", "PBEsol relaxation of the crystal, with a search for lower electronic states, in our DFT code (4 atoms): 13 s on 32 vCPUs (AMD EPYC 9755).", "PBEsol phonons and their Hall coefficient, in our DFT code (4 atoms): 310 s on 32 vCPUs (Intel Xeon).", "RPBE relaxation of the crystal, with a search for lower electronic states, in our DFT code (4 atoms): 28 s on 32 vCPUs (Intel Xeon).", "RPBE phonons and their Hall coefficient, in our DFT code (4 atoms): 147 s on 32 vCPUs (AMD EPYC)."]}